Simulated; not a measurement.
{"formula": "La2Pd4Ga3Al", "space_group": "P-4m2", "property": "optical response and colour of a metal", "method": {"name": "r²SCAN", "program": "dft", "known_error": "In our tests on 21 metals, its reflectance near 633 nm missed the measured one by 4 percentage points in the median, but by 19 to 28 in copper, TiN and AuAl₂, and in an earlier test by 38 in VN."}, "notes": ["The spectrum is that of independent particles, without local fields or spin–orbit coupling. The free electrons' damping isn't calculated, but taken as 0.1 eV. The transitions between bands are smeared by 0.1 eV, and their lifetimes, which would smooth peaks and dips, are left out.", "A reflectance is a flat surface's at normal incidence, and the colour is that of its mirror reflection in daylight. They and ε are means over polarisations. The film is free-standing and has that mean ε, and the sunlight is AM1.5G. The sphere is far smaller than the wavelength, and a value for a range is a mean over photon energy. The dip is the lowest clear local minimum from 390 to 750 nm, and its place is only rough.", "r²SCAN misplaces the f levels of La, so the transitions from or to them are unreliable.", "The lowest plasmon is taken as the first energy at which ε₁ rises through zero with an ε₂ under 2, or under 5 if that zero is sharp. The strongest peak of energy loss can lie far higher. Over 8 eV ε₁ often grazes zero, so the plasmon can be many eV wide, and another zero could have counted. Its energy hasn't been tested against measurement."], "structure": {"cell": {"a": 4.399, "c": 10.138}, "sites": [["La", "2g", 0, 0.5, 0.2484], ["Pd", "1a", 0, 0, 0], ["Pd", "1b", 0.5, 0.5, 0], ["Pd", "2g", 0, 0.5, 0.6283], ["Ga", "1c", 0.5, 0.5, 0.5], ["Ga", "2g", 0, 0.5, 0.876], ["Al", "1d", 0, 0, 0.5]], "relaxed_in": "r²SCAN", "starting_structure": "a calculated one from the Alexandria database"}, "values": {"unscreened_plasma_energy_of_free_electrons_eV": 4.4, "least_unscreened_plasma_energy_over_polarisations_eV": 3.05, "polarisation_of_plasmon_and_onset": "across c", "lowest_plasmon_eV": 12.55, "interband_onset_eV": null, "reflectance_percent": {"450 nm": 44, "550 nm": 58, "633 nm": 62, "650 nm": 62}, "permittivity_at_633_nm": {"ε1": -7.2, "ε2": 14}, "dip_in_reflectance": {"wavelength_nm": 400, "reflectance_percent": 35}, "interband_ε2": {"0.5 eV": 99, "0.75 eV": 52, "1 eV": 35, "1.25 eV": 23, "1.5 eV": 17, "2 eV": 13, "3 eV": 6.5, "5 eV": 6.0}, "plasmonic_quality_−ε1/ε2_at_633_nm": 0.53, "colour_CIELAB": {"L*": 81, "a*": -2, "b*": 13, "C*": 13}, "sunlight_absorbed_by_an_opaque_piece_percent": 35, "daylight_through_a_10_nm_film_percent": 36, "width_of_hyperbolic_range_eV": 0.0, "absorption_of_a_small_sphere_in_water_um2_per_um3": {"400 to 700 nm": 29, "700 to 1350 nm": 5.2}, "mean_interband_ε2_from_800_to_2500_nm": 40}, "ground_state": {"method": "r²SCAN", "program": "dft", "energy_above_hull_meV_per_atom": 11, "magnetic_order": "none"}, "notes_on_the_results": {"notes": ["The free electrons' plasma energy is 4.40 eV (4.9 across c and 3.0 along c). The plasmon is given for light polarised across c, where the crystal conducts best. That polarisation's ε₁ first rises through zero at 3.16 eV, but with an ε₂ of 6.6 that is too damped to count as a plasmon. The lowest zero that is sharp, or has little loss, is the plasmon at 12.55 eV.", "Up to 8 eV, the mean ε₂ of the transitions between bands has a local peak of 8.4 at 4.4 eV. For light polarised across c, the ε₂ of the transitions between bands is already over 1 at 0.3 eV, the lowest energy that is looked at, so no onset is given. A clear window, in which it stays under 1 just above the plasmon, is looked for only where the plasmon lies under 5 eV.", "At 633 nm, depending on the polarisation, it reflects 59% across c and 68% along c, a contrast of 9 points.", "Between 0.5 and 5 eV, a small sphere of it in water absorbs with its most prominent peak at 2.76 eV, where its cross-section for each volume is 43 μm² per μm³ and ε is −2.9 + 6.6i for the polarisation that absorbs most. By 5 eV that cross-section has risen further, to 76. The sphere's plasmon needs ε₁ near −3.5 and a small ε₂.", "From 5.48 eV to 6.20 eV, ε₁ is negative for one polarisation and positive for another, and that is the widest of several such stretches. But to count as hyperbolic it has to be larger in size than ε₂ in both, and no such range is 0.05 eV wide. Within that stretch it comes nearest at 5.76 eV, where ε is 0.78 + 5.1i across c and −1.5 + 5.6i along c."]}, "run_times": {"this_property": ["r²SCAN single point with independent-particle optics (10 atoms, 294 k-points, 147-point k-mesh for the optics, 174 bands, k·p interpolation between the k-points): 2.0 min on 4 vCPUs (AMD EPYC)."]}}